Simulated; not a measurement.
{"formula": "FeSc2VO6", "space_group": "P1", "property": "phonon spectrum", "method": {"name": "harmonic phonons by finite displacements in r²SCAN+U", "program": "The DFT code for the forces and phonopy 4.13 for the interpolation, with our own scripts for the force constants and sums", "known_error": "In our tests of r²SCAN on magnetic insulators, mostly with a U, the highest optical frequency at Γ, without any longitudinal shift, was typically 1% from the measured one and at worst 35% (17 crystals), and the entropy, which lacks the spins' part, up to 22% too low (4)."}, "notes": ["The force constants are from frozen waves at 8 distinct wavevectors, on a superlattice that is at least 10 Å across.", "The LO–TO splitting is from Born charges and ε∞ found by perturbation theory with PBEsol+U, on the crystal as relaxed in PBEsol+U, with a U of 3.5 eV on Fe and 2.4 eV on V, so the longitudinal modes and the highest frequency are less sure than the rest.", "The optical frequencies at Γ are without the shift of the longitudinal modes.", "The sums over the modes are given whether or not the crystal survives to each temperature, and leave out anharmonicity, thermal expansion and the spins' part.", "An instability between the calculated wavevectors could be missed, as could a weak one to a uniform strain.", "The Debye temperature is that of a Debye spectrum with the same mean frequency, and can lie far from the usual one, which rests on the sound waves.", "The dispersion's lines are in the reciprocal axes of the conventional cell, and run from Γ up to the wave that doubles the primitive cell. A point with * is interpolated, which is least sure for the lowest branches, and can make a real mode imaginary. At ζ = 0 the longitudinal modes have their shift for that direction.", "Wavevectors q are in the reciprocal axes of the conventional cell.", "The remaining notes are on the crystal's structure and ground state.", "In our tests on oxides, the gap in r²SCAN with a U missed measured ones by 0.5 eV on average, and was about as often too wide as too narrow.", "r²SCAN+U can choose the wrong magnetic order, or give one to a crystal that really has none."], "structure": {"cell": {"a": 5.151, "b": 5.219, "c": 5.519, "alpha": 117.47, "beta": 90.75, "gamma": 118.95}, "sites": [["Fe", "1a", 0, 0, 0], ["Sc", "1a", 0.2142, 0.4402, 0.6384], ["Sc", "1a", 0.7118, 0.4327, 0.1421], ["V", "1a", 0.5079, 0.0196, 0.5244], ["O", "1a", 0.1335, 0.5621, 0.3364], ["O", "1a", 0.3147, 0.2073, 0.8055], ["O", "1a", 0.3926, 0.1908, 0.3199], ["O", "1a", 0.6101, 0.9263, 0.8227], ["O", "1a", 0.7644, 0.9229, 0.3389], ["O", "1a", 0.8876, 0.4989, 0.8116]], "relaxed_in": "r²SCAN+U (U = 2.5 eV on Fe and 1 eV on V)", "starting_structure": "a calculated one from the Alexandria database"}, "values": {"has_imaginary_modes": false, "highest_frequency_cm-1": 742, "optical_frequencies_at_gamma_cm-1": [160, 204, 210, 233, 240, 249, 268, 275, 295, 310, 319, 349, 355, 375, 396, 406, 421, 430, 437, 456, 475, 519, 526, 558, 568, 624, 672], "highest_longitudinal_frequency_at_gamma_cm-1": 742, "frequencies_at_zone_boundary_cm-1": {"q = (1/2, 0, 0)": [105, 123, 138, 146, 167, 192, 206, 230, 256, 278, 288, 307, 314, 321, 348, 365, 375, 400, 404, 405, 428, 443, 460, 508, 515, 534, 598, 618, 684, 708], "q = (0, 1/2, 0)": [110, 136, 146, 154, 177, 186, 214, 222, 238, 249, 271, 287, 314, 338, 349, 360, 384, 397, 405, 432, 448, 464, 484, 502, 524, 546, 586, 608, 635, 698], "q = (0, 1/2, 1/2)": [117, 130, 133, 142, 173, 183, 220, 236, 258, 273, 283, 294, 316, 328, 339, 354, 375, 402, 413, 430, 440, 449, 468, 505, 523, 538, 610, 634, 651, 671], "q = (1/2, 1/2, 0)": [117, 127, 139, 142, 157, 184, 222, 249, 250, 275, 286, 308, 317, 325, 342, 362, 367, 396, 412, 418, 434, 452, 469, 480, 506, 555, 594, 614, 658, 729], "q = (1/2, 1/2, 1/2)": [120, 132, 140, 158, 173, 192, 207, 223, 230, 262, 268, 294, 319, 330, 349, 372, 375, 385, 411, 427, 459, 472, 479, 497, 515, 532, 584, 625, 664, 683], "q = (1/2, 0, 1/2)": [121, 137, 140, 159, 178, 189, 208, 225, 242, 250, 285, 293, 318, 337, 361, 372, 377, 378, 417, 421, 438, 453, 491, 508, 515, 554, 582, 618, 633, 714], "q = (0, 0, 1/2)": [122, 132, 142, 145, 155, 192, 216, 245, 253, 278, 288, 299, 328, 344, 351, 367, 368, 383, 394, 415, 435, 444, 491, 520, 540, 545, 560, 605, 650, 724]}, "dispersion_cm-1": {"(ζ, 0, 0)": {"ζ = 0": [0, 0, 0, 160, 205, 211, 233, 241, 250, 269, 276, 299, 312, 344, 350, 363, 381, 397, 410, 425, 434, 455, 465, 498, 525, 557, 567, 622, 670, 712], "ζ = 1/4*": [64, 74, 142, 154, 187, 198, 217, 227, 239, 265, 284, 304, 319, 330, 347, 367, 385, 394, 405, 422, 430, 445, 462, 504, 518, 548, 581, 624, 676, 712], "ζ = 1/2": [105, 123, 138, 146, 167, 192, 206, 230, 256, 278, 288, 307, 314, 321, 348, 365, 375, 400, 404, 405, 428, 443, 460, 508, 515, 534, 598, 618, 684, 708]}, "(0, ζ, 0)": {"ζ = 0": [0, 0, 0, 162, 210, 210, 233, 241, 251, 272, 279, 306, 318, 323, 349, 369, 380, 398, 420, 430, 435, 452, 466, 503, 524, 558, 568, 619, 650, 693], "ζ = 1/4*": [77, 92, 145, 158, 173, 202, 209, 227, 241, 263, 273, 303, 311, 334, 357, 363, 381, 398, 407, 427, 443, 458, 475, 506, 523, 551, 568, 618, 647, 699], "ζ = 1/2": [110, 136, 146, 154, 177, 186, 214, 222, 238, 249, 271, 287, 314, 338, 349, 360, 384, 397, 405, 432, 448, 464, 484, 502, 524, 546, 586, 608, 635, 698]}, "(0, 0, ζ)": {"ζ = 0": [0, 0, 0, 163, 205, 213, 233, 241, 249, 274, 292, 301, 319, 341, 352, 369, 383, 397, 413, 422, 431, 450, 468, 504, 522, 557, 568, 610, 647, 708], "ζ = 1/4*": [70, 76, 128, 164, 183, 194, 215, 238, 258, 276, 294, 309, 326, 333, 346, 368, 380, 385, 406, 412, 436, 449, 480, 512, 531, 550, 565, 607, 649, 717], "ζ = 1/2": [122, 132, 142, 145, 155, 192, 216, 245, 253, 278, 288, 299, 328, 344, 351, 367, 368, 383, 394, 415, 435, 444, 491, 520, 540, 545, 560, 605, 650, 724]}}, "density_of_states": {"bin_width_cm-1": 40, "percent_of_modes": [0, 1, 3, 8, 7, 7, 7, 8, 9, 9, 8, 8, 6, 5, 3, 4, 3, 3, 1]}, "mean_frequency_cm-1": 363, "mean_frequency_by_element_cm-1": {"Fe": 201, "Sc": 273, "V": 311, "O": 428}, "debye_temperature_of_the_mean_frequency_K": 696, "widest_gap_cm-1": 0, "zero_point_energy_meV_per_atom": 67.4, "vibrational_free_energy_meV_per_atom": {"50 K": 67, "100 K": 66, "200 K": 59, "298 K": 45, "600 K": -34, "1000 K": -196}, "vibrational_entropy_J_per_K_mol_atoms": {"50 K": 0.6, "100 K": 3.2, "200 K": 10.5, "298 K": 17.3, "600 K": 32.3, "1000 K": 44.5}, "isochoric_heat_capacity_J_per_K_mol_atoms": {"50 K": 1.7, "100 K": 6.5, "200 K": 14.8, "298 K": 19.1, "600 K": 23.2, "1000 K": 24.3}, "isochoric_specific_heat_at_298_K_J_per_g_K": 0.652, "mean_on_site_force_constant_N_per_m": {"Fe": 159, "Sc": 239, "V": 361, "O": 193}, "rms_displacement_along_one_axis_at_298_K_Å": {"Fe": 0.075, "Sc": 0.07, "V": 0.064, "O": 0.076}, "rms_displacement_along_one_axis_at_0_K_Å": {"Fe": 0.042, "Sc": 0.042, "V": 0.038, "O": 0.054}, "rms_displacement_by_axis_at_298_K_Å": {"Fe": {"a": 0.071, "b": 0.071, "c": 0.081}, "Sc": {"a": 0.066, "b": 0.07, "c": 0.071}, "V": {"a": 0.063, "b": 0.063, "c": 0.065}, "O": {"a": 0.072, "b": 0.075, "c": 0.078}}}, "ground_state": {"method": "r²SCAN+U", "program": "dft", "energy_above_hull_meV_per_atom": 49, "magnetic_order": "antiferromagnetic"}, "notes_on_the_results": {"notes": ["The zone's boundary is listed only where a wave doubles the cell. The softest mode there has 34% of its kinetic energy on Sc, 30% on Fe, 21% on O and 15% on V. Fe moves furthest.", "The spectrum has no gap wider than 6 cm⁻¹.", "The forces are those of its calculated antiferromagnetic order at 0 K."]}, "run_times": {"this_property": ["r²SCAN+U single point, 280 runs (spin-polarised): from 25 s (20 atoms, 108 k-points) to 4.0 min (40 atoms, 54 k-points) on 16 vCPUs (Intel Xeon), summing to 5.9 h.", "PBEsol+U single point, 4 runs (20 atoms, spin-polarised): from 17 s (24 k-points, light settings) to 40 s (48 k-points) on 4 vCPUs (Intel Xeon), summing to 1.9 min.", "PBEsol+U single point (20 atoms, 192 k-points, spin-polarised): 24 s on 16 vCPUs (Intel Xeon).", "PBEsol+U search for the lowest filling of the orbitals, 2 runs (20 atoms, 12 k-points, spin-polarised, light settings): 21 to 88 s each on 4 vCPUs (Intel Xeon).", "PBEsol+U relaxation (20 atoms, 48 k-points, spin-polarised, 9 steps): 35 s on 16 vCPUs (Intel Xeon).", "PBEsol+U single point with band energies, 2 runs (20 atoms, 192 k-points, spin-polarised): 33 s (bands at 31 k-points) and 69 s (bands at 134 k-points) on 16 vCPUs (Intel Xeon).", "PBEsol+U DFPT permittivity and Born charges with their ground state (20 atoms, 108 k-points, 144-point k-mesh for the field's response in a reduced basis, spin-polarised): 7.5 min on 16 vCPUs (Intel Xeon).", "phonopy, phonon spectrum and thermal properties from given force constants (10 atoms): 5 s on 4 vCPUs (AMD EPYC).", "phonopy, phonon density of states from given force constants (10 atoms): 3 s on 4 vCPUs (AMD EPYC).", "phonopy, phonon dispersion from given force constants (10 atoms): 1 s on 4 vCPUs (AMD EPYC).", "Together these used 97 vCPU-hours."]}}